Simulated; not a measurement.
{"formula": "FeZrF6", "space_group": "P-1", "property": "band gap", "method": {"name": "HSE06, without phonons or spin–orbit coupling", "program": "dft", "known_error": "In our tests on 44 magnetic insulators of 3d metals, HSE06 missed the measured gap, mostly an edge of absorption, by 0.7 eV on average, and was usually too wide."}, "notes": ["Whether the gap is direct is judged in the zone of the magnetic cell, which is twice as large as the crystal's primitive cell and folds its bands.", "Excitations within a partly filled d shell can absorb light far below this gap.", "The remaining notes are on the crystal's structure and ground state.", "r²SCAN+U can choose the wrong magnetic order, or give one to a crystal that really has none.", "With a U, an order of the d orbitals can distort a crystal far more than it really does."], "structure": {"cell": {"a": 5.451, "b": 5.504, "c": 5.688, "alpha": 90.54, "beta": 118.14, "gamma": 119.57}, "sites": [["Fe", "1a", 0, 0, 0], ["Zr", "1g", 0, 0.5, 0.5], ["F", "2i", 0.0838, 0.8358, 0.7475], ["F", "2i", 0.0942, 0.7474, 0.2575], ["F", "2i", 0.4906, 0.6542, 0.7452]], "relaxed_in": "r²SCAN+U (U = 2.5 eV on Fe)", "starting_structure": "a calculated one from the Materials Project"}, "values": {"band_gap_eV": 3.92, "gap_type": "indirect, but nearly direct", "least_direct_gap_eV": 3.94, "sizes_of_the_largest_moments_within_atomic_spheres_μB": {"Fe": 3.49}}, "ground_state": {"method": "r²SCAN+U", "program": "dft", "energy_above_hull_meV_per_atom": 20, "band_gap_eV": 3.22, "magnetic_order": "antiferromagnetic"}, "notes_on_the_results": {"notes": ["The remaining notes are on the crystal's structure and ground state.", "The crystal's relaxation began in space group R-3 with 8 atoms in the primitive cell, and didn't keep that symmetry."]}, "run_times": {"this_property": ["HSE06 single point with band energies (16 atoms, 24 k-points, bands at 4 k-points, spin-polarised): 7.5 min on 16 vCPUs (Intel Xeon)."]}}